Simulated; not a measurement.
{"reaction": "La(OiPr)3 → La(OiPr)2 + OiPr", "what": "Loss of OiPr from triisopropoxolanthanum as a radical, in the gas", "ligands": {"OiPr": "isopropoxo"}, "about": "Each species is calculated as one uncharged molecule in vacuum, in its lowest form found, whatever its form in a real solid, liquid or vapour. Molecules are chosen to fill series, and some have never been made.", "series": ["Loss of OiPr from M(OiPr)3 as a radical, in the gas", "Loss of X from LaX3 as a radical, in the gas", "Loss of OiPr from La(OiPr)Z2 as a radical, in the gas"], "method": {"program": "The DFT code, in Gaussian basis sets, with all electrons and scalar relativity (X2C).", "structures": "Shapes, conformers and spins were searched with the learned potential OrbMol-v2. The lowest few of each spin were then relaxed in PBE0-D3(BJ), which also gave the harmonic vibrations. That used x2c-TZVPPall on C and H, and the energies' basis on other atoms.", "energies": "Single points on those structures, each with a search for lower electronic states, in x2c-TZVPPall (quadruple zeta from K on) with added diffuse functions, and with no counterpoise correction. Open shells are unrestricted, and so is a singlet where that lowers it. Each species has the spin that is lowest in ωB97M-V, which is the main method. ωB97M(2) is a double hybrid. Its second-order term can fail badly for a partly filled d shell, above all in the first row.", "CCSD(T)": "On restricted Hartree–Fock orbitals, in x2c-TZVPPall, plus MP2's change on going to x2c-QZVPPall with added diffuse functions. Hf to Hg instead have cc-pwCVTZ-PP and cc-pwCVQZ-PP, with core potentials. The valence is correlated, with any shells just under it, and the rest is frozen. It isn't extrapolated to a complete basis.", "thermal_terms": "An ideal gas at 1 bar, of rigid rotors with PBE0-D3(BJ)'s unscaled harmonic vibrations. The entropy of modes under about 100 cm⁻¹ is damped by Grimme's formula. Only one conformer counts, so entropies and free energies of floppy molecules are rough. All the methods share these terms, and the spin–orbit shift.", "charges_and_bond_orders": "Intrinsic charges and spin populations come from the DFT code's own form of intrinsic atomic orbitals, and bond orders are Wiberg–Mayer indices in similar orbitals.", "spin_orbit_coupling": "Its shift is that of self-consistent two-component PBE0, in a triple-zeta basis with spin–orbit core potentials on heavy atoms. A light degenerate radical has its first-order lowering instead, and a free F, Cl or Br atom has its hydride's shift plus that lowering (an atom's from the DFT code's built-in PBE atom)."}, "check_against_measurements": "This reaction counts as unchecked, as the check had too few cases like it. On 30 measured transition metals' bond enthalpies (nearly all to F, Cl or methyl, and none of them to Zr or Hf), ωB97M-V is off by a mean of 18 kJ/mol (4.8%), and passes the marks that were set beforehand.", "check_of_the_search": "Of 139 random reactions that were searched again, with 2.5 times the effort and other random starts, 0 of 263 species and 2 of 32 saddles came out over 4 kJ/mol lower. The largest fall in a barrier was 41 kJ/mol (13%). The reaction enthalpies moved by a mean of 0.1 kJ/mol (0.04%). That leaves out 1 whose repeat hadn't ended.", "products_less_reactants": {"enthalpy_at_298_K_kJ_per_mol": {"ωB97M-V": 458.1, "PBE0-D3(BJ)": 434.3, "r²SCAN-D4": 431.4, "ωB97M(2)": 448.8, "CCSD(T)": 454.9}, "agreement": "The 5 values agree on its sign. They span 27 kJ/mol, or 6% of ωB97M-V's.", "its_parts_kJ_per_mol": {"ωB97M-V electronic energy": 465.3, "spin–orbit shift": 0.0, "PBE0-D3(BJ) zero-point energy": -5.7, "heating to 298 K": -1.6}, "PBE0-D3(BJ)_entropy_at_298_K_J_per_mol_K": 173, "ωB97M-V_Gibbs_energy_at_1_bar_kJ_per_mol": {"298 K": 406, "500 K": 368, "700 K": 329}, "D3(BJ)_dispersion's_part_of_PBE0's_value_kJ_per_mol": 10.1}, "the_broken_bond_in_PBE0-D3(BJ)": {"ligand": "OiPr", "distances_Å": {"La–O": 2.142}, "bond_order": 1.01, "relaxed_force_constant_N_per_m": 228, "ligand's_intrinsic_charge_e": -0.41, "ligand's_Bader_charge_e": -0.71, "electronic_energy_to_part_the_unrelaxed_fragments_kJ_per_mol": 454, "their_relaxation_afterwards_kJ_per_mol": {"the rest": -8, "the ligand": -5}}, "ceilings_on_the_rate": {"method": "A rough ceiling, as no path was searched: the equilibrium constant, times the rate at which the two products would rejoin if every collision of hard spheres 5 Å across did so, and at most kT/h. A barrier to rejoining, a change of spin or the need to line up makes the real rate lower, perhaps by powers of ten. It's the forward rate alone, in the high-pressure limit, so a small molecule at a reactor's pressure can be far slower, and a surface far faster. The rates aren't checked against measurements, and an error of 10 kJ/mol changes one 8-fold at 300 °C. The methods share their entropies, whose error can be tenfold too, and isn't in the spread.", "200 °C": {"log10_of_the_rate_per_s": {"ωB97M-V": -31.4, "PBE0-D3(BJ)": -28.8, "r²SCAN-D4": -28.5, "ωB97M(2)": -30.4, "CCSD(T)": -31.1}, "spread_across_methods_in_powers_of_ten": 2.9, "in_ωB97M-V": {"set_by": "the products' parting", "ΔH_kJ_per_mol": 456, "log10_of_the_prefactor_of_exp(−ΔH/RT)_per_s": 18.9}}, "300 °C": {"log10_of_the_rate_per_s": {"ωB97M-V": -22.5, "PBE0-D3(BJ)": -20.3, "r²SCAN-D4": -20.1, "ωB97M(2)": -21.7, "CCSD(T)": -22.2}, "spread_across_methods_in_powers_of_ten": 2.4, "in_ωB97M-V": {"set_by": "the products' parting", "ΔH_kJ_per_mol": 455, "log10_of_the_prefactor_of_exp(−ΔH/RT)_per_s": 18.9}}, "400 °C": {"log10_of_the_rate_per_s": {"ωB97M-V": -16.2, "PBE0-D3(BJ)": -14.4, "r²SCAN-D4": -14.2, "ωB97M(2)": -15.5, "CCSD(T)": -16.0}, "spread_across_methods_in_powers_of_ten": 2.1, "in_ωB97M-V": {"set_by": "the products' parting", "ΔH_kJ_per_mol": 453, "log10_of_the_prefactor_of_exp(−ΔH/RT)_per_s": 18.9}}}, "species": [{"species": "La(OiPr)3", "name": "triisopropoxolanthanum", "formula": "C9H21LaO3", "spin": "singlet", "starts_relaxed": {"by the learned potential": 48, "by DFT, until clearly higher": 2}, "in_PBE0-D3(BJ)": {"bonds_to_the_centre": [{"ligand": "OiPr", "count": 3, "distances_Å": {"La–O": 2.14}, "bond_order": 1.01, "relaxed_force_constant_N_per_m": 229, "ligand's_intrinsic_charge_e": -0.41}], "angles_degrees": {"O–La–O": [109, 110, 112]}, "centre's_charge_e": {"intrinsic": 1.22, "Bader": 2.14}, "dipole_moment_D": 3.05, "highest_filled_level_eV": -6.96, "orbital_gap_eV": 5.81, "zero_point_energy_kJ_per_mol": 764.3, "entropy_at_298_K_J_per_mol_K": 627, "strongest_harmonic_infrared_bands_[cm⁻¹,km/mol]": [[1018, 383], [1174, 368], [1189, 370], [2963, 232], [3121, 235]], "atoms_Å": "La 0.000 0.000 0.000; C -2.008 2.427 2.726; C -2.335 0.975 2.418; C -2.076 0.080 3.618; O -1.598 0.536 1.319; H -0.952 2.522 2.995; H -2.194 3.052 1.851; H -2.610 2.804 3.556; H -3.406 0.911 2.169; H -2.306 -0.959 3.375; H -2.683 0.377 4.477; H -1.022 0.137 3.906; C 2.233 -1.775 2.916; C 1.799 -2.509 1.658; C 0.944 -3.720 1.989; O 1.105 -1.646 0.812; H 2.818 -2.421 3.575; H 1.353 -1.429 3.467; H 2.841 -0.905 2.659; H 2.705 -2.860 1.138; H 0.043 -3.405 2.522; H 1.486 -4.430 2.619; H 0.640 -4.233 1.075; C 1.174 4.094 -0.272; C 2.034 2.845 -0.156; C 2.753 2.789 1.181; O 1.254 1.704 -0.332; H 0.667 4.118 -1.238; H 0.414 4.095 0.514; H 1.774 5.001 -0.174; H 2.795 2.878 -0.952; H 3.409 3.652 1.320; H 2.024 2.779 1.996; H 3.357 1.883 1.250"}}, {"species": "La(OiPr)2", "name": "diisopropoxolanthanum", "formula": "C6H14LaO2", "spin": "doublet", "⟨S²⟩_in_ωB97M-V": 0.75, "starts_relaxed": {"by the learned potential": 32, "by DFT, until clearly higher": 3}, "in_PBE0-D3(BJ)": {"bonds_to_the_centre": [{"ligand": "OiPr", "count": 2, "distances_Å": {"La–O": 2.089}, "bond_order": 1.16, "relaxed_force_constant_N_per_m": 268, "ligand's_intrinsic_charge_e": -0.32}], "angles_degrees": {"O–La–O": [110]}, "centre's_charge_e": {"intrinsic": 0.64, "Bader": 1.39}, "centre's_intrinsic_spin_population": 1.01, "dipole_moment_D": 0.06, "highest_filled_level_eV": -3.37, "orbital_gap_eV": 2.07, "zero_point_energy_kJ_per_mol": 510.6, "entropy_at_298_K_J_per_mol_K": 500, "strongest_harmonic_infrared_bands_[cm⁻¹,km/mol]": [[1011, 188], [1028, 137], [1162, 277], [1196, 250], [3123, 121]], "atoms_Å": "La 0.000 0.000 0.000; C -0.837 3.601 -2.047; C -1.167 3.215 -0.617; C -0.434 4.085 0.387; O -0.858 1.862 -0.402; H -1.367 2.956 -2.749; H -1.120 4.637 -2.247; H 0.236 3.496 -2.225; H -2.248 3.341 -0.463; H -0.702 5.136 0.263; H -0.680 3.784 1.406; H 0.646 3.986 0.251; C 3.751 0.047 2.132; C 3.316 0.654 0.811; C 3.373 2.170 0.839; O 2.018 0.223 0.492; H 3.695 -1.042 2.089; H 3.098 0.392 2.937; H 4.777 0.331 2.374; H 3.993 0.294 0.024; H 4.386 2.521 1.046; H 3.054 2.582 -0.120; H 2.709 2.556 1.617"}}, {"species": "OiPr", "name": "isopropoxyl radical", "formula": "C3H7O", "smiles": "CC(C)[O]", "spin": "doublet", "⟨S²⟩_in_ωB97M-V": 0.754}], "run_times": ["search over shapes, conformers and spins, with the learned potential OrbMol-v2, 3 runs (11 to 34 atoms): 14 to 282 s each on 4 vCPUs (AMD EPYC).", "PBE0-D3(BJ) relaxations and vibrations, in the DFT code (34 atoms): 726 s on 16 vCPUs (AMD EPYC).", "single points in four functionals, with PBE0's charges and bond orders, in the DFT code (34 atoms): 305 s on 16 vCPUs (AMD EPYC).", "PBE0-D3(BJ) relaxations and vibrations, in the DFT code (23 atoms): 1,981 s on 8 vCPUs (AMD EPYC).", "single points in four functionals, with PBE0's charges and bond orders, in the DFT code (23 atoms): 1,226 s on 8 vCPUs (AMD EPYC).", "PBE0-D3(BJ) relaxations and vibrations, in the DFT code (11 atoms): 35 s on 4 vCPUs (AMD EPYC).", "single points in four functionals, with PBE0's charges and bond orders, in the DFT code (11 atoms): 49 s on 4 vCPUs (AMD EPYC).", "PBE0 single points without and with spin–orbit coupling, in the DFT code (34 atoms): 39 s on 16 vCPUs (AMD EPYC).", "CCSD(T) in a triple-zeta basis, and MP2 in a quadruple-zeta one, in the DFT code, 2 runs (23 to 34 atoms): 70 to 104 s each on one H200.", "PBE0 single points without and with spin–orbit coupling, in the DFT code (23 atoms): 276 s on 8 vCPUs (AMD EPYC).", "PBE0 single points without and with spin–orbit coupling, in the DFT code (11 atoms): 33 s on 4 vCPUs (AMD EPYC).", "CCSD(T) in a triple-zeta basis, and MP2 in a quadruple-zeta one, in the DFT code (11 atoms): 95 s on 8 vCPUs (AMD EPYC).", "PBE0-D3(BJ) single points of the two unrelaxed fragments, in the DFT code (23 atoms): 61 s on 8 vCPUs (AMD EPYC)."]}